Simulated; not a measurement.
{"formula": "AuSn4", "space_group": "Ccce", "property": "Bader charges", "method": {"name": "r²SCAN, with Bader's analysis of the density", "program": "our DFT code", "known_error": "In our tests on over 100 crystals, our DFT code's and VASP's mean charges of an element differed by 0.01 e in the median, and by about 0.3 e at most, in perchlorates, where our DFT code's match a calculation with all the electrons."}, "notes": ["A Bader charge is not an oxidation state: in a salt it's usually smaller, and in an alloy it also counts how the atoms share the space.", "Our own script averages the atoms' charges, and gives any maximum of the density on a bond between two like atoms of a non-metal or metalloid to those atoms.", "Electrons between the atoms, as in an electride, count as an atom's unless the density has a maximum there.", "The values leave out spin–orbit coupling.", "The remaining notes are on the crystal's structure and ground state.", "r²SCAN puts grey tin, the reference for Sn, about 0.1 eV per atom too far below white tin, the metal (against the real difference in Mehl et al., arXiv:2010.07168). So a metal's formation energy can be about 0.1 eV too high for each Sn atom, as our fit to measured intermetallics also finds, with a wide scatter. That changes its energy above the hull only where elemental Sn is a competing phase."], "structure": {"origin_choice": 2, "cell": {"a": 6.574, "b": 11.858, "c": 6.539}, "sites": [["Au", "4a", 0, 0.25, 0.25], ["Sn", "16i", 0.1649, 0.1194, 0.5852]], "relaxed_in": "r²SCAN", "starting_structure": "a calculated one from the Materials Project"}, "values": {"mean_charges_e": {"Au": -1.0, "Sn": 0.25}, "mean_basin_volumes_Å3": {"Au": 24.6, "Sn": 25.7}}, "ground_state": {"method": "r²SCAN", "program": "our DFT code", "energy_above_hull_meV_per_atom": 80, "magnetic_order": "none"}, "run_times": {"this_property": ["Our DFT code, r²SCAN single point with Bader charges (10 atoms, 360 k-points): 34 s on 4 vCPUs (AMD EPYC)."]}}